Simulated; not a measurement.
{"formula": "YbBiCl6", "space_group": "C2", "property": "magnetic ground state among collinear orders", "method": {"name": "r²SCAN+rVV10", "program": "dft", "known_error": "On compounds of Ce, Yb and the actinides in our tests, it told rightly whether a magnet has a net moment or is an antiferromagnet in 29 of 41, and gave moments to 30 of 43 that have no magnetic order. Its competing phases and elements may have used any of our builds. Put on one zero, their energies agreed within 0.13 meV per atom in nine of ten, but about one magnetic run in fifty ended in another state."}, "notes": ["The moments are spins alone, and a site's is that within a sphere whose radius is about 0.4 of its atom's shortest bond.", "The values with spin–orbit coupling rest on a further run, with no atom moved and the spins started along c. All the others leave it out.", "r²SCAN binds trivalent Yb too weakly, by about 0.6 eV for each Yb atom beyond its usual error, and divalent YbCl₂ by 0.4, in our tests against measurement. It also puts Yb's filled 4f levels too high, which narrows the gap of a compound of divalent Yb or closes it.", "Beside the open 4f shell of trivalent Ce, Eu or Yb, the gap in r²SCAN+rVV10 usually opens at the 4f levels, and was 4 to 8 times too narrow in our tests on five oxides."], "caution": "Some of these results are doubtful; see the notes after them.", "structure": {"cell": {"a": 6.807, "b": 11.877, "c": 6.325, "beta": 111.14}, "sites": [["Yb", "2a", 0, 0, 0], ["Bi", "2a", 0, 0.6685, 0], ["Cl", "4c", 0.226, 0.8402, 0.2565], ["Cl", "4c", 0.2336, 0.007, 0.7524], ["Cl", "4c", 0.2529, 0.656, 0.7522]], "relaxed_in": "r²SCAN+rVV10", "starting_structure": "a guess, made by putting other elements into another crystal's structure, and relaxing or resizing it with learned potentials"}, "values": {"magnetic_order": "antiferromagnetic", "kind_of_order_is_decided_in_this_method": true, "net_moment_μB_per_formula_unit": 0.0, "site_moments_μB": {"Yb": [0.86, -0.86]}, "with_spin_orbit": {"sizes_of_spin_moments_μB": {"Yb": 0.79}}, "without_it_on_the_same_k_points": {"sizes_of_spin_moments_μB": {"Yb": 0.86}}, "list_of_orders": [{"order": "the ground state's order (spins opposed in all of the Yb–Yb pairs at 6.33 Å, all at 6.81 Å and half at 6.84 Å)", "energy_meV_per_magnetic_atom": -6.2}, {"order": "spins opposed in half of the Yb–Yb pairs at 6.33 Å, all at 6.81 Å and half at 6.84 Å", "energy_meV_per_magnetic_atom": -6.1}, {"order": "spins opposed in none of the Yb–Yb pairs at 6.33 Å, all at 6.81 Å and half at 6.84 Å", "energy_meV_per_magnetic_atom": -6.0}, {"order": "spins opposed in all of the Yb–Yb pairs at 6.33 Å, none at 6.81 Å and none at 6.84 Å", "energy_meV_per_magnetic_atom": -0.1}, {"order": "parallel spins", "energy_meV_per_magnetic_atom": 0}]}, "ground_state": {"method": "r²SCAN+rVV10", "program": "dft", "energy_above_hull_meV_per_atom": 14}, "notes_on_the_results": {"notes": ["By their coarse meshes of k-points, the list's energies can be several meV off.", "Spins are opposed in all of the Yb–Yb pairs at 6.33 Å and in all at 6.81 Å. The spins form alternating (1 1 −1) layers, 4.9 Å apart. With its spins parallel, the net moment is 1.00 μB per formula unit, which counts the spin outside the spheres too.", "This is the lowest state found from eight collinear starts. The list's distances and energies, per Yb, are from rougher runs with fewer k-points, on the structure relaxed from parallel spins. With the full k-points, and relaxed only where that promised a gain, this state lies 6.4 meV per Yb below parallel spins. Relaxing this order promised next to no gain, so its structure is the one to which the parallel start relaxed. The list leaves out further states, from +0.3 up."]}}